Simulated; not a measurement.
{"series": "Cu on Pb's site in different crystals", "what_changes": "the host, in order of its band gap", "about": "These values are gathered from the members' own records, and the series may have further members that aren't given here. A pair of members is compared in the methods that have both. The methods disagree on it if two put it in opposite orders, each by more than any stated margin, and it's otherwise too close to tell if one is within that margin. Signs are counted likewise. A percentage is null where the mean size is within the margin. Agreement between methods doesn't show that they're right.", "quantities": [{"quantity": "the donor level, at which it stops being positive, in eV below the conduction-band bottom", "methods_and_checks": ["Each member is one guest atom in a supercell at one k-point, corrected for the cell's size, and usually by a larger cell in r²SCAN, which in narrow gaps has four. With VASP its structures were searched for in PBEsol and relaxed in r²SCAN, with rVV10 where that is named. The hybrids HSE06 and DD-RSH-CAM, in our DFT code, start mainly from those and from each other's, and r²SCAN's levels are set against HSE06's band edges, so the three aren't independent. Spin–orbit coupling is left out. Where an element has several sites, members may be on different ones. A value that isn't settled is left out, and the members' own records have further doubts. On 104 measured levels r²SCAN was 14% of the gap off on average, which passed our mark. It missed on 3d metals on a site and in Ge. On 105 measured levels HSE06 was 13% of the gap off on average, which passed our mark. It missed on 3d metals on a site, on interstitials and in Ge. On 98 measured levels DD-RSH-CAM was 16% of the gap off on average, which passed our mark. It missed on 3d metals on a site, on interstitials, in Ge, on single acceptors, on interstitial hydrogen and on 3d metals. The tests of the method as it's run here weren't blind: the calculation, and our rules for which values count, were refined after results on those cases had been seen, though nothing was fitted to them. In earlier blind tests against measurement, all three passed our mark on hydrogen and missed it on single donors, and r²SCAN passed it on 3d metals and missed it on single acceptors. A level in the gap is never negative, so the tally of signs says nothing here."], "members": [{"member": "PbSe (Fm-3m)", "note": "None was found in each method."}, {"member": "PbS (Fm-3m)", "note": "None was found in each method."}, {"member": "PbTiO3 (P4mm)", "note": "None was found in DD-RSH-CAM.", "r²SCAN": 2.39, "HSE06": 2.8}, {"member": "Pb2ZrTiO6 (R3m)", "note": "It isn't settled in HSE06 and DD-RSH-CAM.", "r²SCAN": 2.85}]}, {"quantity": "the acceptor level, at which it turns negative, in eV above the valence-band top", "methods_and_checks": ["Each member is one guest atom in a supercell at one k-point, corrected for the cell's size, and usually by a larger cell in r²SCAN, which in narrow gaps has four. With VASP its structures were searched for in PBEsol and relaxed in r²SCAN, with rVV10 where that is named. The hybrids HSE06 and DD-RSH-CAM, in our DFT code, start mainly from those and from each other's, and r²SCAN's levels are set against HSE06's band edges, so the three aren't independent. Spin–orbit coupling is left out. Where an element has several sites, members may be on different ones. A value that isn't settled is left out, and the members' own records have further doubts. On 104 measured levels r²SCAN was 14% of the gap off on average, which passed our mark. It missed on 3d metals on a site and in Ge. On 105 measured levels HSE06 was 13% of the gap off on average, which passed our mark. It missed on 3d metals on a site, on interstitials and in Ge. On 98 measured levels DD-RSH-CAM was 16% of the gap off on average, which passed our mark. It missed on 3d metals on a site, on interstitials, in Ge, on single acceptors, on interstitial hydrogen and on 3d metals. The tests of the method as it's run here weren't blind: the calculation, and our rules for which values count, were refined after results on those cases had been seen, though nothing was fitted to them. In earlier blind tests against measurement, all three passed our mark on hydrogen and missed it on single donors, and r²SCAN passed it on 3d metals and missed it on single acceptors. A level in the gap is never negative, so the tally of signs says nothing here."], "members": [{"member": "PbSe (Fm-3m)", "note": "A hydrogen-like model gives it in each method.", "r²SCAN+rVV10": 0.0, "HSE06": 0.0, "DD-RSH-CAM": 0.0}, {"member": "PbS (Fm-3m)", "note": "A hydrogen-like model gives it in each method.", "r²SCAN+rVV10": 0.0, "HSE06": 0.0, "DD-RSH-CAM": 0.0}, {"member": "PbTiO3 (P4mm)", "r²SCAN": 2.15, "HSE06": 2.33, "DD-RSH-CAM": 3.28}, {"member": "Pb2ZrTiO6 (R3m)", "note": "It isn't settled in HSE06 and DD-RSH-CAM.", "r²SCAN": 2.16}], "agreement": {"margin": 0.05, "all methods": {"on_each_member's_sign": {"agree": 1, "disagree": 0, "too_close_to_tell": 2}, "on_each_pair's_order": {"agree": 2, "disagree": 0, "too_close_to_tell": 1}}, "DD-RSH-CAM against HSE06": {"on_each_member's_sign": {"agree": 1, "disagree": 0, "too_close_to_tell": 2}, "on_each_pair's_order": {"agree": 2, "disagree": 0, "too_close_to_tell": 1}, "mean_difference": 0.317, "mean_absolute_difference_as_percent_of_the_mean_size": 40.8, "mean_absolute_difference_in_changes_between_members_as_percent_of_their_mean_size": 40.8}, "r²SCAN+rVV10 against HSE06": {"on_each_member's_sign": {"agree": 0, "disagree": 0, "too_close_to_tell": 2}, "on_each_pair's_order": {"agree": 0, "disagree": 0, "too_close_to_tell": 1}, "mean_difference": 0.0, "mean_absolute_difference_as_percent_of_the_mean_size": null, "mean_absolute_difference_in_changes_between_members_as_percent_of_their_mean_size": null}}}, {"quantity": "formation energy from the elements at 0 K, with the Fermi level in mid-gap, in eV", "methods_and_checks": ["The guest comes from its element at 0 K, and any atom that it replaces returns to its own, so no compound limits their chemical potentials. The Fermi level is in the middle of HSE06's gap, and each method has its own lowest charge there. The elements have r²SCAN's structures and magnetic orders in each method, but for weak moments and moves worth under 0.05 eV, and any change that r²SCAN found in a larger supercell is added in each. Unless it's noted otherwise, the r²SCAN and rev-vdW-DF2 values are VASP's, shifted by our DFT code's difference from it on single points in r²SCAN. The HSE06 value comes from the same code and supercells as its levels, with no dispersion forces. The rev-vdW-DF2 value comes from single points in VASP on r²SCAN's structures and spins, at each charge within 0.5 eV of the lowest in r²SCAN. HSE06's and rev-vdW-DF2's formation energies haven't been checked against measurements."], "members": [{"member": "PbSe (Fm-3m)", "r²SCAN+rVV10": 1.46, "HSE06": 0.92, "rev-vdW-DF2": 1.35}, {"member": "PbS (Fm-3m)", "r²SCAN+rVV10": 1.24, "HSE06": 0.74, "rev-vdW-DF2": 1.14}, {"member": "PbTiO3 (P4mm)", "r²SCAN": 1.81, "HSE06": 1.19, "rev-vdW-DF2": 2.07}, {"member": "Pb2ZrTiO6 (R3m)", "note": "The charge in mid-gap is 0 in r²SCAN, −1 in rev-vdW-DF2.", "r²SCAN": 1.89, "rev-vdW-DF2": 1.99}], "agreement": {"margin": 0.1, "all methods": {"on_each_member's_sign": {"agree": 4, "disagree": 0}, "on_each_pair's_order": {"agree": 3, "disagree": 0, "too_close_to_tell": 1}}, "HSE06 against rev-vdW-DF2": {"on_each_member's_sign": {"agree": 3, "disagree": 0}, "on_each_pair's_order": {"agree": 3, "disagree": 0}, "mean_difference": -0.57, "mean_absolute_difference_as_percent_of_the_mean_size": 37.5, "mean_absolute_difference_in_changes_between_members_as_percent_of_their_mean_size": 51.6}, "r²SCAN+rVV10 against rev-vdW-DF2": {"on_each_member's_sign": {"agree": 2, "disagree": 0}, "on_each_pair's_order": {"agree": 1, "disagree": 0}, "mean_difference": 0.105, "mean_absolute_difference_as_percent_of_the_mean_size": 8.4, "mean_absolute_difference_in_changes_between_members_as_percent_of_their_mean_size": 4.8}, "r²SCAN against rev-vdW-DF2": {"on_each_member's_sign": {"agree": 2, "disagree": 0}, "on_each_pair's_order": {"agree": 0, "disagree": 0, "too_close_to_tell": 1}, "mean_difference": -0.18, "mean_absolute_difference_as_percent_of_the_mean_size": 8.9, "mean_absolute_difference_in_changes_between_members_as_percent_of_their_mean_size": null}}}]}